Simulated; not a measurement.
{"formula": "CuMnP2Se6", "space_group": "C2", "property": "magnetic moments under pressure", "method": {"name": "r²SCAN+rVV10, from cells of slightly less and more volume with the shape and atoms relaxed, at 0 K", "program": "dft", "known_error": "In our tests of r²SCAN on three strongly magnetic metals, the net moment's fall with pressure was within 12% of the measured one in two of them, but three times too small in YFe₂, and in 29 crystals whose d ln m/d ln V was 1 or more, another meta-GGA found no magnetic order in half, and typically differed by a factor of two in the rest."}, "notes": ["Its molecules, chains or layers are only weakly bound to one another, so the modulus, and any slope per GPa, is rough.", "The remaining notes are on the crystal's structure and ground state.", "Without a U, r²SCAN+rVV10 can turn an insulating sulfide or selenide with moments into a metal, as r²SCAN did GaV₄S₈ in our tests, though most such metals had no gap in HSE06 either.", "r²SCAN+rVV10 can give a metal moments that are too large, or that the real one lacks, and can choose the wrong order."], "caution": "Some of these results are doubtful; see the notes after them.", "structure": {"cell": {"a": 6.208, "b": 10.903, "c": 6.951, "beta": 105.96}, "sites": [["Cu", "2a", 0, 0, 0], ["Mn", "2a", 0, 0.6743, 0], ["P", "4c", 0.0552, 0.3392, 0.1659], ["Se", "4c", 0.2422, 0.8413, 0.2526], ["Se", "4c", 0.256, 0.5079, 0.2425], ["Se", "4c", 0.2524, 0.6702, 0.7497]], "relaxed_in": "r²SCAN+rVV10", "starting_structure": "a calculated one, made by putting other elements into a structure from the Materials Project or the Crystallography Open Database and relaxing it with the learned potential PET-OMat"}, "values": {"log_moment_slope_with_log_volume": 0.39, "hydrostatic_bulk_modulus_GPa": 23.3}, "ground_state": {"method": "r²SCAN+rVV10", "program": "dft", "energy_above_hull_meV_per_atom": 3, "magnetic_order": "ferromagnetic"}, "notes_on_the_results": {"notes": ["With 2% less and more volume (steps of 0.02 in ln V), and the shape and atoms relaxed, in the same magnetic order, the pressure changes by +0.53 and −0.41 GPa, which is a bulk modulus of 23.3 GPa. Each 1% of volume changes a by 0.04%, b by 0.30% and c by 0.54%, and the angles too.", "The integral of the spin density's size, which is 0.53 μB per atom, changes by −0.81% when squeezed and by +0.75% when stretched, so d ln m/d ln V is 0.39. The net moment doesn't change.", "Its elastic constants didn't settle whether the structure is mechanically stable, and these results are for it with its symmetry kept."]}, "run_times": {"this_property": ["r²SCAN+rVV10 relaxation in a fixed cell, 9 runs (10 atoms, 448 k-points, spin-polarised): from 47 s (4 steps) to 3.1 min (5 steps) on 16 vCPUs, summing to 13 min."]}}